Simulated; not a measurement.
{"formula": "Rb3Ce3PaTe8", "space_group": "R-3m", "property": "effective masses", "method": {"name": "r²SCAN+rVV10 without spin–orbit coupling or phonons, as the bare bands' conductivity masses, averaged over each edge's carriers at 300 K", "program": "The DFT code and BoltzTraP2 26.3.1"}, "notes": ["A carrier's mass is the harmonic mean over directions.", "The distance to the next band is the least at one k-point, among the states within 0.1 eV of the edge.", "A density-of-states mass is that of one band with both spins which would hold as many carriers.", "The moments are held in their order, which a real crystal may have lost at 300 K. Another order, even of nearly the same energy, can halve or double a heavy mass.", "Values are capped at 50 mₑ. A heavier mass is only rough, and the interpolation's noise can make it far too light.", "In reality an actinide's 5f bands are much changed by spin–orbit coupling and by correlation, which are left out, so the figures for any edge that is made of them are only a rough guide.", "Coordinates of k are in the reciprocal axes of the conventional cell.", "The remaining notes are on the crystal's structure and ground state.", "Few compounds of Pa have been made, so a missing competing phase is likelier than usual.", "r²SCAN leaves the 4f electron of trivalent Ce at the Fermi level, which can make an insulator a metal. A partly filled 4f shell has several states in r²SCAN, and a calculation can end in one that is up to 0.1 eV per atom above the lowest.", "A partly filled 5f shell has several states in r²SCAN, and a calculation can end in one that is up to 0.1 eV per atom above the lowest, with another gap and another ranking of the magnetic orders.", "Spin–orbit coupling, which is left out, splits the 5f bands of protactinium, and may change the band gap markedly.", "Beside the open 4f shell of trivalent Ce, Eu or Yb, the gap in r²SCAN+rVV10 usually opens at the 4f levels, and was 4 to 8 times too narrow in our tests on five oxides.", "r²SCAN+rVV10 can choose the wrong magnetic order, or give one to a crystal that really has none."], "caution": "Some of these results are doubtful; see the notes after them.", "structure": {"cell": {"a": 9.217, "c": 25.575}, "sites": [["Rb", "9d", 0.5, 0, 0.5], ["Ce", "9e", 0.5, 0, 0], ["Pa", "3a", 0, 0, 0], ["Te", "6c", 0, 0, 0.264], ["Te", "18h", 0.1623, 0.8377, 0.0677]], "relaxed_in": "r²SCAN+rVV10", "starting_structure": "a calculated one from the Alexandria database"}, "values": {"electron_mass_mₑ": 36, "electron_masses_by_direction_mₑ": {"in the ab plane": 26, "along c": "over 50"}, "electron_density_of_states_mass_mₑ": 22, "effective_density_of_conduction_states_at_300_K_per_cm3": 2.5e+21, "conduction_bottom_at": "zone-boundary point k = (0.5, 0, 0.5)", "distance_to_the_next_conduction_band_of_its_spin_eV": 0.0, "distance_to_the_conduction_bottom_of_the_other_spin_eV": 0.25, "hole_mass_mₑ": "over 50", "hole_masses_by_direction_mₑ": {"in the ab plane": "over 50", "along c": "over 50"}, "hole_density_of_states_mass_mₑ": 13, "effective_density_of_valence_states_at_300_K_per_cm3": 1.1e+21, "valence_top_at": "Γ", "distance_to_the_next_valence_band_of_its_spin_eV": 0.16, "distance_to_the_valence_top_of_the_other_spin_eV": 1.02}, "ground_state": {"method": "r²SCAN+rVV10", "program": "dft", "energy_above_hull_meV_per_atom": 17, "magnetic_order": "ferromagnetic", "kind_of_order_is_decided_in_this_method": false}, "notes_on_the_results": {"notes": ["Electrons, whose edge lies at the zone-boundary point k = (0.5, 0, 0.5): 25.5 mₑ in the ab plane and 230 along c, with a harmonic mean of 36.3. Their density-of-states mass, that of one band with both spins which would hold as many carriers as all their valleys do, is 21.6 mₑ. At the edge's own wavevector, the next band of its spin lies 0.02 eV higher. Among the states within 0.1 eV of the edge, that vertical distance falls to zero. The other spin's edge lies about 0.25 eV higher.", "Holes, whose edge lies at Γ: 540 mₑ in the ab plane and 16000 along c, with a harmonic mean of 790. Their density-of-states mass, that of one band with both spins which would hold as many carriers as all their valleys do, is 12.6 mₑ. At the edge's own wavevector, the next band of its spin lies 0.17 eV lower. Among the states within 0.1 eV of the edge, that vertical distance falls to about 0.16 eV. The other spin's edge lies about 1.02 eV lower.", "HSE06 puts the conduction bottom at Γ, so the electrons' masses may differ from these.", "HSE06 puts the valence top in the other spin, so the holes' masses may differ from these.", "The gap of these bands, 0.79 eV, is well under HSE06's, 2.12, so their edges may be other states than the real ones, or have other shapes.", "The conduction band may be cerium's 4f, which r²SCAN misplaces.", "The remaining notes are on the crystal's structure and ground state.", "The ground state's moments on protactinium are the spins alone, without the orbital moments that spin–orbit coupling brings. The real moments on protactinium, and their order, may be quite different, or they may vanish.", "The magnetic order is undecided, since the states that were compared may fill their orbitals differently."], "on_the_method": {"known_error": "We have no test on magnets or on bands as narrow as its electrons' and holes', whose masses depend strongly on the functional, and whose real carriers often hop as small polarons."}}, "run_times": {"this_property": ["r²SCAN+rVV10 single point with band energies, 10 runs (15 atoms, 4×4×4 k-mesh, spin-polarised): from 76 s (bands at 50 k-points) to 12 min (bands at 16 k-points) on 16 vCPUs, summing to 62 min.", "BoltzTraP2, band interpolation and Boltzmann transport (15 atoms, 20 bands, 148 irreducible k-points): 5 s on 4 vCPUs (AMD EPYC).", "Together these used 17 vCPU-hours."]}}